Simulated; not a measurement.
{"formula": "Co5ZnGe3", "space_group": "P6_3/mcm", "property": "plasma frequency and Fermi velocity", "method": {"name": "r²SCAN", "program": "The DFT code and BoltzTraP2 26.3.1", "known_error": "In our tests on 28 metals, its plasma frequencies missed the measured ones by 13% in the median and were mostly too high, most of all in the magnets Fe and FeSn, at 1.7 and 2.6 times the measured."}, "notes": ["BoltzTraP2 interpolated the bands from 560 irreducible k-points. The sums over the Fermi surface are at 300 K, without spin–orbit coupling. The plasma frequency is Drude's, unscreened. All electrons are taken to have one mean free path λ, which isn't calculated. Correlations that make electrons heavier are left out.", "These are the figures of the magnetic order that is given, and can change much with that order.", "The remaining notes are on the crystal's structure and ground state.", "r²SCAN puts the magnetic metals Cr, Fe and Co too low in energy beside many of their compounds, so one that has been made can seem unstable, most of all where that element is among its competing phases.", "r²SCAN can give a metal moments that are too large, or that the real one lacks, and can choose the wrong order."], "values": {"plasma_frequency_eV": 3.08, "rms_fermi_velocity_1e5_m_per_s": 3.19, "resistivity_times_mean_free_path_1e-16_ohm_m2": 21.2, "lowest_plasma_frequency_eV": 2.83, "highest_plasma_frequency_eV": 3.51, "resistivity_times_mean_free_path_along_best_axis_1e-16_ohm_m2": 14.3, "resistivity_times_mean_free_path_along_worst_axis_1e-16_ohm_m2": 28.0, "spin_polarisation_of_current_percent": 72}, "structure": {"cell": {"a": 7.054, "c": 4.922}, "sites": [["Co", "4d", "1/3", "2/3", 0], ["Co", "6g", 0.2985, 0, 0.25], ["Zn", "2b", 0, 0, 0], ["Ge", "6g", 0.6283, 0, 0.25]], "relaxed_in": "r²SCAN", "starting_structure": "a calculated one from the Alexandria database"}, "ground_state": {"method": "r²SCAN", "program": "dft", "energy_above_hull_meV_per_atom": 103, "magnetic_order": "ferromagnetic"}, "notes_on_the_results": {"notes": ["The plasma frequency is 2.83 eV in the ab plane and 3.51 along c, with a root mean square of 3.08.", "The resistivity times λ is 28.0 × 10⁻¹⁶ Ω m² in the ab plane and 14.3 along c, with a harmonic mean of 21.2.", "The mean plasma frequency is 2.85 eV for the majority spin and 1.15 eV for the minority spin, which add in squares. In these sums the two spins have 0.13 and 0.29 states per eV and atom, with root-mean-square velocities of 5.32 and 1.43 × 10⁵ m/s. With one relaxation time, the current's spin polarisation is 72%, in favour of the majority spin."]}, "run_times": {"this_property": ["r²SCAN single point with band energies, 8 runs (18 atoms, 490 k-points, spin-polarised): from 36 s (bands at 48 k-points) to 2.2 min (bands at 320 k-points) on 16 vCPUs (Intel Xeon), summing to 12 min.", "BoltzTraP2, band interpolation and Boltzmann transport, 4 runs (18 atoms): from 8 s (17 bands, 48 irreducible k-points) to 14 s (18 bands, 560 irreducible k-points) on 4 vCPUs, summing to 38 s.", "Together these used 3.2 vCPU-hours."]}}